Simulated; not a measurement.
{"material": "amorphous SiO₂/largely crystalline HfO₂ with an oxide layer of Tm", "family": "dipole layers between amorphous silica and largely crystalline hafnia", "design": {"dopant": "Tm", "codopant": null, "share": 50}, "added_cations_1e14_per_cm2": {"Tm": 7.26}, "method": "Learned potentials made this structure. NEP89 quenched the two films, and PET-MAD relaxed them, and then, with every mass set to 25 u, melted the middle of the stack at 5000 K, held it at 3200 K for 4.5 ps, cooled it to 1400 K in 9 ps and then to 100 K, and relaxed it. r²SCAN in our DFT code at 500 eV (PAW, Γ point, dipole correction) then relaxed it for up to 12 steps, towards 0.12 eV/Å. Atoms tagged 0 stayed where the potentials put them, and those tagged 2 moved as one body. The undoped stacks' and crystalline oxides' values were calculated beforehand in our DFT code, with the same PAW files. A threshold shift is the vacuum step of a blank, which is the same stack with a layer of HfO₂, less this stack's. The learned potential is poor for open 4f shells, so it melted Lu in place of Tm, and only the DFT relaxation tells the two apart. There Tm is trivalent, with its 4f electrons held in the core, so their levels are left out of the gap.", "check_against_measurements": "This method missed its check: for six elements, differences between mean shifts were 0.32 V off, where 0.25 was allowed and predicting no change gives 0.44. That supports a large change's direction, and not its size. The other quantities are unchecked. No measured shift was compared for Tm.", "limits": "There is no silicon channel, gate metal or fixed charge, and the layer was put at the interface by hand. The potentials have no explicit long-range electrostatics. PET-MAD's energies favour large dipoles more than r²SCAN's do, so it probably exaggerates differences between layers. The slab's free faces can set its gap. The melt's height is fixed by an assumed volume for each oxide, which the added thickness mostly repeats.", "note": "This is one small glass. Its step scatters from glass to glass by 0.6 to 1.2 V, depending on the layer, so only the mean of many is a prediction. A state's shares are as our DFT code divides it among the atoms, and another division would give other shares.", "caution": "Some of these results are doubtful; see the notes after them.", "zero_of_the_shifts": "The blank only adds HfO₂ to HfO₂, which should shift nothing, yet its vacuum step lies 0.26 ± 0.05 V from that of the stack with no layer, for an unknown cause. So the zero of these shifts is unsure by about that much, and those from the blank were mostly more negative than the measured ones.", "threshold_shift_of_all_cells_V": {"mean": -0.266, "standard_error": 0.083, "cells": 126, "mean_from_the_stack_with_no_layer": -0.01}, "r2SCAN": {"vacuum_step_hafnia_less_silica_eV": -1.167, "slab_gap_eV": 4.269, "highest_filled_state_shares": {"Si": 0.0, "O": 0.96, "Hf": 0.04, "Tm": 0.0}, "lowest_empty_state_shares": {"Si": 0.0, "O": 0.41, "Hf": 0.59, "Tm": 0.0}, "threshold_shift_V": -0.439, "largest_force_left_eV_per_angstrom": 0.665, "dopants": {"Tm": {"effective_coordination_number": 4.72, "oxygen_bond_angstrom": 2.188, "share_of_its_oxygens_on_Si": 0.38, "share_of_its_oxygens_on_Hf": 0.62}}, "Si_O_Si_bridges": 42, "oxygens_on_one_Si": 12, "O_O_bonds": 0}, "structure_from_the_learned_potentials": {"cell_angstrom": [10.5, 10.5, 29.0], "elements": "Si Si O O Si O O Si O Si Si Si O O O O Si Si O O O O Si O O O O O Si O Si O O O O O Si O Si O Si O O O O O O O O O Si O Si Si Si Si O Si O O O O O Si Si O O O O O O Si O Hf O Hf O O O O O O O O O Hf O Hf Hf O O O O O O Hf Hf O Hf Hf O O O O O O Hf Hf O Hf Hf Hf O O Hf O Hf O O Hf O Hf O O Hf Hf O Hf O O O O O O Hf O O O O Hf O Hf O O O Tm Tm Tm O O Tm O O O O O Tm Tm Tm O O O Tm O", "tags": "01100001000110100010110101011010010101101011100000010111000111101101010122212111112121121221121211112112222111212221222222221211222111221122111111111111111111111111", "positions_angstrom": [[4.136, 7.156, 6.231], [7.537, 0.38, 11.197], [7.639, 1.87, 10.516], [8.192, 3.64, 8.55], [0.783, 10.255, 5.883], [3.46, 0.611, 8.916], [5.888, 6.121, 8.45], [1.194, 6.295, 11.472], [10.328, 5.417, 7.828], [1.398, 2.364, 6.377], [1.23, 7.497, 5.802], [8.401, 3.072, 17.17], [7.932, 9.551, 10.358], [1.045, 3.868, 5.953], [2.636, 2.916, 9.979], [9.166, 0.664, 8.748], [3.33, 0.616, 7.308], [4.938, 7.411, 8.847], [5.319, 2.068, 12.982], [4.761, 0.127, 6.769], [5.124, 2.391, 10.247], [9.885, 6.785, 15.863], [5.347, 4.935, 7.428], [3.412, 0.88, 11.496], [4.253, 4.158, 8.337], [10.25, 0.671, 14.949], [7.31, 9.97, 6.984], [1.176, 6.422, 9.872], [8.898, 8.272, 10.472], [4.71, 5.647, 6.112], [8.46, 3.206, 10.083], [0.608, 2.029, 7.758], [0.932, 1.259, 5.248], [1.101, 0.763, 10.032], [3.703, 7.352, 7.79], [2.145, 5.189, 12.064], [5.804, 9.42, 7.053], [4.388, 4.606, 11.148], [8.622, 5.719, 12.026], [8.168, 1.87, 6.603], [10.476, 1.544, 9.158], [9.794, 10.191, 6.48], [3.89, 8.346, 17.277], [5.922, 0.113, 11.377], [1.771, 7.73, 12.1], [0.265, 6.257, 5.359], [1.03, 7.616, 7.432], [5.348, 8.243, 5.985], [2.071, 10.156, 6.902], [5.714, 8.797, 8.556], [7.937, 3.423, 6.976], [10.026, 2.764, 10.113], [8.584, 0.428, 7.227], [2.626, 1.289, 10.108], [4.12, 3.624, 9.885], [0.595, 8.904, 12.491], [6.418, 3.913, 6.799], [10.377, 4.962, 6.266], [2.784, 7.264, 5.375], [4.458, 7.5, 10.36], [10.255, 8.863, 11.116], [8.224, 4.46, 11.062], [7.589, 4.481, 17.466], [0.256, 6.779, 8.597], [5.0, 1.44, 11.574], [8.139, 7.117, 11.343], [2.973, 2.084, 6.679], [9.42, 7.589, 9.083], [0.846, 8.879, 5.032], [5.157, 3.701, 16.116], [8.918, 4.305, 6.021], [3.676, 4.998, 12.576], [3.396, 0.307, 23.904], [10.015, 7.305, 22.44], [5.882, 2.056, 22.14], [8.505, 5.368, 19.896], [5.879, 5.555, 22.147], [4.498, 7.122, 20.227], [4.682, 2.273, 18.158], [8.692, 3.262, 15.569], [7.178, 3.674, 19.857], [7.894, 8.952, 15.97], [0.63, 9.053, 22.148], [7.388, 1.864, 17.82], [0.628, 5.556, 22.153], [8.834, 1.708, 14.134], [5.264, 0.772, 20.292], [2.102, 2.056, 23.532], [6.931, 10.435, 16.871], [8.644, 3.804, 23.909], [8.605, 2.061, 21.944], [4.597, 3.803, 20.298], [7.198, 1.141, 15.226], [3.358, 2.062, 21.948], [6.272, 6.987, 16.658], [10.015, 3.805, 22.437], [3.05, 10.22, 16.834], [9.256, 8.542, 18.034], [0.553, 4.222, 18.511], [7.124, 1.685, 20.178], [5.88, 9.054, 22.145], [8.488, 0.27, 20.003], [10.429, 2.945, 13.605], [3.356, 9.053, 21.951], [3.393, 3.805, 23.906], [8.602, 5.554, 21.952], [2.101, 5.554, 23.537], [8.282, 7.009, 17.1], [1.759, 6.039, 18.838], [5.33, 7.593, 18.43], [2.101, 9.054, 23.535], [3.552, 1.892, 19.676], [8.644, 0.308, 23.899], [8.642, 7.305, 23.91], [7.35, 9.054, 23.533], [10.011, 4.068, 20.309], [10.018, 0.306, 22.432], [6.203, 3.804, 23.958], [3.353, 5.554, 21.95], [7.352, 2.056, 23.529], [3.393, 7.304, 23.905], [4.768, 0.306, 22.434], [6.205, 0.307, 23.958], [0.953, 3.804, 23.964], [3.337, 5.411, 19.867], [7.35, 5.554, 23.535], [2.941, 6.28, 15.651], [5.706, 3.923, 18.099], [0.955, 0.306, 23.958], [0.952, 7.307, 23.968], [6.202, 7.306, 23.961], [4.329, 9.016, 14.072], [3.42, 3.875, 13.747], [4.526, 5.525, 18.194], [4.764, 3.805, 22.433], [8.604, 9.051, 21.95], [2.672, 0.48, 18.575], [7.277, 6.883, 19.113], [0.63, 2.057, 22.145], [4.765, 7.303, 22.434], [2.894, 1.423, 15.475], [8.325, 8.754, 19.756], [8.258, 5.413, 13.544], [1.052, 4.545, 16.472], [10.21, 8.34, 13.662], [9.955, 4.823, 14.664], [1.501, 1.488, 13.86], [4.68, 7.35, 15.168], [1.441, 9.061, 16.415], [1.431, 10.215, 12.809], [3.102, 4.236, 15.788], [9.796, 2.808, 17.883], [2.258, 3.5, 19.324], [6.548, 9.273, 18.592], [10.273, 5.86, 12.1], [4.323, 6.392, 13.133], [5.107, 1.843, 15.024], [1.409, 6.922, 16.929], [9.99, 9.117, 15.515], [8.366, 0.561, 12.569], [9.622, 5.733, 18.24], [5.068, 0.085, 16.397], [3.915, 8.359, 12.168], [9.499, 7.239, 20.432]]}, "structure_after_r2SCAN": {"cell_angstrom": [10.5, 10.5, 29.0], "elements": "Si Si O O Si O O Si O Si Si Si O O O O Si Si O O O O Si O O O O O Si O Si O O O O O Si O Si O Si O O O O O O O O O Si O Si Si Si Si O Si O O O O O Si Si O O O O O O Si O Hf O Hf O O O O O O O O O Hf O Hf Hf O O O O O O Hf Hf O Hf Hf O O O O O O Hf Hf O Hf Hf Hf O O Hf O Hf O O Hf O Hf O O Hf Hf O Hf O O O O O O Hf O O O O Hf O Hf O O O Tm Tm Tm O O Tm O O O O O Tm Tm Tm O O O Tm O", "tags": "01100001000110100010110101011010010101101011100000010111000111101101010122212111112121121221121211112112222111212221222222221211222111221122111111111111111111111111", "positions_angstrom": [[4.136, 7.156, 6.231], [7.585, 0.334, 11.122], [7.608, 1.833, 10.451], [8.192, 3.64, 8.55], [0.783, 10.255, 5.883], [3.46, 0.611, 8.916], [5.888, 6.121, 8.45], [1.202, 6.063, 11.419], [10.328, 5.417, 7.828], [1.398, 2.364, 6.377], [1.23, 7.497, 5.802], [8.802, 2.775, 16.982], [7.929, 9.466, 10.315], [1.045, 3.868, 5.953], [2.64, 2.934, 9.928], [9.166, 0.664, 8.748], [3.33, 0.616, 7.308], [4.938, 7.411, 8.847], [5.496, 2.151, 12.834], [4.761, 0.127, 6.769], [5.146, 2.35, 10.103], [10.15, 6.599, 15.646], [5.347, 4.935, 7.428], [3.458, 1.011, 11.499], [4.253, 4.158, 8.337], [10.654, 0.457, 14.732], [7.31, 9.97, 6.984], [1.177, 6.326, 9.841], [8.943, 8.232, 10.473], [4.71, 5.647, 6.112], [8.431, 3.185, 10.073], [0.608, 2.029, 7.758], [0.932, 1.259, 5.248], [1.109, 0.79, 10.062], [3.703, 7.352, 7.79], [2.164, 4.969, 12.015], [5.804, 9.42, 7.053], [4.44, 4.518, 11.152], [8.628, 5.628, 12.039], [8.168, 1.87, 6.603], [10.477, 1.551, 9.163], [9.794, 10.191, 6.48], [4.277, 8.107, 17.14], [5.962, 0.097, 11.363], [1.735, 7.466, 12.09], [0.265, 6.257, 5.359], [1.03, 7.616, 7.432], [5.348, 8.243, 5.985], [2.071, 10.156, 6.902], [5.714, 8.797, 8.556], [7.937, 3.423, 6.976], [10.004, 2.764, 10.116], [8.584, 0.428, 7.227], [2.634, 1.318, 10.09], [4.138, 3.604, 9.854], [0.694, 8.761, 12.386], [6.418, 3.913, 6.799], [10.377, 4.962, 6.266], [2.784, 7.264, 5.375], [4.448, 7.501, 10.371], [10.338, 8.847, 11.022], [8.137, 4.416, 11.063], [7.954, 4.16, 17.35], [0.256, 6.779, 8.597], [5.097, 1.473, 11.477], [8.245, 7.072, 11.388], [2.973, 2.084, 6.679], [9.416, 7.551, 9.076], [0.846, 8.879, 5.032], [5.323, 3.276, 16.198], [8.918, 4.305, 6.021], [3.688, 4.848, 12.574], [3.605, -0.021, 23.736], [10.224, 6.977, 22.272], [6.091, 1.728, 21.972], [8.862, 5.095, 19.701], [6.088, 5.226, 21.98], [4.753, 6.873, 20.084], [5.674, 1.74, 18.442], [8.996, 3.041, 15.376], [7.481, 3.38, 19.73], [8.19, 8.706, 15.856], [0.839, 8.725, 21.98], [7.938, 1.495, 17.567], [0.837, 5.228, 21.986], [9.2, 1.483, 13.989], [5.367, 0.26, 20.247], [2.312, 1.728, 23.364], [7.233, 10.215, 16.702], [8.853, 3.476, 23.741], [8.814, 1.732, 21.777], [4.785, 3.475, 20.139], [7.528, 0.892, 15.011], [3.567, 1.734, 21.78], [6.566, 6.707, 16.507], [10.224, 3.477, 22.269], [3.43, 9.853, 16.381], [9.626, 8.285, 17.867], [0.902, 3.922, 18.318], [7.196, 1.364, 19.92], [6.089, 8.726, 21.977], [8.63, -0.01, 19.855], [10.722, 2.748, 13.41], [3.565, 8.725, 21.784], [3.602, 3.477, 23.739], [8.811, 5.226, 21.784], [2.31, 5.226, 23.369], [8.569, 6.79, 16.896], [2.059, 5.712, 18.75], [5.663, 7.348, 18.317], [2.31, 8.726, 23.368], [3.924, 1.5, 19.424], [8.853, -0.02, 23.731], [8.852, 6.977, 23.742], [7.559, 8.725, 23.365], [10.361, 3.771, 20.093], [10.227, -0.023, 22.264], [6.412, 3.476, 23.79], [3.562, 5.226, 21.782], [7.561, 1.728, 23.361], [3.602, 6.976, 23.737], [4.977, -0.022, 22.266], [6.414, -0.021, 23.79], [1.162, 3.475, 23.796], [3.691, 5.156, 19.688], [7.559, 5.226, 23.367], [3.246, 5.899, 15.796], [6.101, 3.664, 18.021], [1.164, -0.022, 23.79], [1.162, 6.979, 23.8], [6.411, 6.978, 23.793], [4.05, 8.818, 14.308], [3.473, 3.728, 13.739], [4.971, 5.299, 18.127], [4.974, 3.477, 22.265], [8.813, 8.723, 21.782], [3.145, 0.285, 18.137], [7.605, 6.618, 18.934], [0.839, 1.729, 21.977], [4.974, 6.975, 22.266], [3.229, 1.228, 15.214], [8.637, 8.487, 19.573], [8.334, 5.306, 13.565], [1.177, 4.354, 16.251], [10.229, 8.346, 13.536], [10.207, 4.642, 14.457], [1.871, 1.326, 13.587], [4.856, 7.034, 15.157], [1.772, 8.731, 16.225], [1.851, 9.852, 12.642], [3.236, 3.821, 15.864], [10.232, 2.5, 17.625], [2.816, 3.166, 18.496], [6.883, 9.021, 18.409], [10.289, 5.617, 12.047], [4.285, 6.27, 13.106], [5.452, 1.634, 14.852], [1.561, 6.637, 16.871], [10.301, 8.97, 15.473], [8.562, 0.511, 12.38], [9.979, 5.488, 18.036], [5.405, -0.121, 16.153], [3.797, 8.265, 12.236], [9.785, 6.928, 20.257]]}, "notes_on_the_results": {"known_limit": "Where our DFT code holds a lanthanide's 4f shell in the core, it uses pslibrary's PAW files with an added f projector. That projector was set by agreement with VASP, so a repeat in VASP isn't wholly independent. "}, "run_times": ["melt and quench of 2 cells with the learned potential PET-MAD, 64 runs (164 atoms): 2,026 to 4,630 s each on 4 vCPUs (AMD EPYC, Intel Xeon).", "r²SCAN relaxation in our DFT code, 127 runs (164 atoms): 117 to 1,345 s each on 16 vCPUs (AMD EPYC, Intel Xeon).", "HSE06 single point in our DFT code, 4 runs (164 atoms): 503 to 930 s each on 16 vCPUs (AMD EPYC, Intel Xeon)."]}